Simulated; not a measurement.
{"formula": "Ca2CuAu3Zn4", "space_group": "P-4m2", "property": "Bader charges", "method": {"name": "r²SCAN, with Bader's analysis of the density", "program": "our DFT code", "known_error": "In our tests on over 100 crystals, our DFT code's and VASP's mean charges of an element differed by 0.01 e in the median, and by about 0.3 e at most, in perchlorates, where our DFT code's match a calculation with all the electrons."}, "notes": ["Sites are numbered by element in the order of the structure's list, and are given only where an element's atoms differ by 0.05 e or more.", "A Bader charge is not an oxidation state: in a salt it's usually smaller, and in an alloy it also counts how the atoms share the space.", "Our own script averages the atoms' charges, and gives any maximum of the density on a bond between two like atoms of a non-metal or metalloid to those atoms.", "Electrons between the atoms, as in an electride, count as an atom's unless the density has a maximum there.", "The values leave out spin–orbit coupling."], "structure": {"cell": {"a": 4.116, "c": 11.321}, "sites": [["Ca", "2g", 0, 0.5, 0.2466], ["Cu", "1a", 0, 0, 0], ["Au", "1b", 0.5, 0.5, 0], ["Au", "2g", 0, 0.5, 0.6445], ["Zn", "1c", 0.5, 0.5, 0.5], ["Zn", "1d", 0, 0, 0.5], ["Zn", "2g", 0, 0.5, 0.8692]], "relaxed_in": "r²SCAN", "starting_structure": "a calculated one from the Alexandria database"}, "values": {"mean_charges_e": {"Ca": 1.45, "Cu": -0.15, "Au": -1.16, "Zn": 0.18}, "charges_of_unlike_sites_e": {"Au1": -0.95, "Au2": -1.26, "Zn1": 0.3, "Zn2": 0.31, "Zn3": 0.06}, "mean_basin_volumes_Å3": {"Ca": 14.1, "Cu": 16.8, "Au": 27.5, "Zn": 16.0}}, "ground_state": {"method": "r²SCAN", "program": "our DFT code", "energy_above_hull_meV_per_atom": 48, "magnetic_order": "none"}, "run_times": {"this_property": ["Our DFT code, r²SCAN single point with Bader charges (10 atoms, 432 k-points): 80 s on 4 vCPUs (Intel Xeon)."]}}